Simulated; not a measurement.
{"formula": "Zr2Se", "space_group": "P6_3/mmc", "property": "band gap", "method": {"name": "HSE06, without phonons or spin–orbit coupling", "program": "dft", "known_error": "In our tests HSE06 closed several narrow gaps, of up to 0.3 eV, and an optical one of 0.75 eV. A zero can also be false where the real crystal has a lower symmetry."}, "notes": ["The calculation keeps the crystal's symmetry, so it could miss a gap that needs orbitals or charges to order, or atoms to pair."], "structure": {"cell": {"a": 3.511, "c": 12.332}, "sites": [["Zr", "4f", "1/3", "2/3", 0.0963], ["Se", "2b", 0, 0, 0.25]], "relaxed_in": "r²SCAN", "starting_structure": "a calculated one from the Alexandria database"}, "values": {"band_gap_eV": 0.0}, "ground_state": {"method": "r²SCAN", "program": "dft", "energy_above_hull_meV_per_atom": 41, "band_gap_eV": 0.0, "magnetic_order": "none"}, "notes_on_the_results": {"notes": ["The remaining notes are on the crystal's structure and ground state.", "The crystal lies 41 meV per atom above another structure of this formula, a measured one (COD 2107069) in space group Pnnm."]}, "run_times": {"this_property": ["HSE06 single point with band energies (6 atoms, 192 k-points, bands at 6 k-points): 30 s on 16 vCPUs (AMD EPYC)."]}}